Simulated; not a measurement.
{"formula": "Hg2ZnS3", "space_group": "Cmc2_1", "property": "shifts of the vibrations at Γ with pressure", "method": {"name": "harmonic modes at Γ, from force constants by perturbation theory in r²SCAN, in cells with 2% less and more volume, with the shape and atoms relaxed", "program": "The DFT code, with our own scripts for the modes and their slopes", "known_error": "In our tests on 14 insulators without moments, half of 62 measured slopes, all under 10 cm⁻¹ per GPa, were met within 0.4, and nine in ten within 1.1."}, "notes": ["A Grüneisen parameter is −d ln ν/d ln V, and a slope is that times the frequency over the bulk modulus, both at zero pressure and 0 K.", "Under 50 cm⁻¹ neither a Grüneisen parameter nor a slope counts as a value, since a small error in the forces can change them much.", "In our tests, two codes' Grüneisen parameters differed by up to 0.15 for lines above 170 cm⁻¹, and mostly by up to 0.4 for those from 90 to 150, and none under 90 was compared. For a line near 90 cm⁻¹ that pressure softens fast, they were −5.9 and −4.4.", "Polar modes are taken at their transverse frequencies.", "The values leave out spin–orbit coupling."], "caution": "The crystal's structure or ground state is in some doubt; see the notes after the results.", "structure": {"cell": {"a": 12.163, "b": 7.035, "c": 6.626}, "sites": [["Hg", "8b", 0.1621, 0.1712, 0], ["Zn", "4a", 0, 0.3397, 0.4985], ["S", "4a", 0, 0.3579, 0.8524], ["S", "8b", 0.1558, 0.1774, 0.3876]], "relaxed_in": "r²SCAN", "starting_structure": "a calculated one from the Alexandria database"}, "values": {"highest_mode_slope_cm-1_per_GPa": 7.8, "highest_mode_gruneisen_parameter": 1.6, "least_gruneisen_parameter_of_modes_from_50_cm-1": 0.0, "modes": [{"frequency_cm-1": 27, "symmetry": "A2", "allowed_in": "Raman", "gruneisen_parameter": null, "slope_cm-1_per_GPa": null, "kinetic_energy_and_motion": "Hg 91%"}, {"frequency_cm-1": 28, "symmetry": "A1", "allowed_in": "Raman and infrared", "gruneisen_parameter": null, "slope_cm-1_per_GPa": null, "kinetic_energy_and_motion": "Hg 91%"}, {"frequency_cm-1": 34, "symmetry": "B1", "allowed_in": "Raman and infrared", "gruneisen_parameter": null, "slope_cm-1_per_GPa": null, "kinetic_energy_and_motion": "Hg 96%"}, {"frequency_cm-1": 36, "symmetry": "A2", "allowed_in": "Raman", "gruneisen_parameter": null, "slope_cm-1_per_GPa": null, "kinetic_energy_and_motion": "Hg 95%"}, {"frequency_cm-1": 45, "symmetry": "A1", "allowed_in": "Raman and infrared", "gruneisen_parameter": null, "slope_cm-1_per_GPa": null, "kinetic_energy_and_motion": "Hg 82%"}, {"frequency_cm-1": 45, "symmetry": "B2", "allowed_in": "Raman and infrared", "gruneisen_parameter": null, "slope_cm-1_per_GPa": null, "kinetic_energy_and_motion": "Hg 87%"}, {"frequency_cm-1": 50, "symmetry": "B1", "allowed_in": "Raman and infrared", "gruneisen_parameter": null, "slope_cm-1_per_GPa": null, "kinetic_energy_and_motion": "Hg 80%"}, {"frequency_cm-1": 57, "symmetry": "A2", "allowed_in": "Raman", "gruneisen_parameter": 0.0, "slope_cm-1_per_GPa": 0.0, "kinetic_energy_and_motion": "Hg 78%, Zn 15%"}, {"frequency_cm-1": 59, "symmetry": "B2", "allowed_in": "Raman and infrared", "gruneisen_parameter": 0.3, "slope_cm-1_per_GPa": 0.3, "kinetic_energy_and_motion": "Hg 73%, Zn 20%"}, {"frequency_cm-1": 74, "symmetry": "A1", "allowed_in": "Raman and infrared", "gruneisen_parameter": 0.5, "slope_cm-1_per_GPa": 0.6, "kinetic_energy_and_motion": "Zn 61%, Hg 20%, S 19%"}, {"frequency_cm-1": 109, "symmetry": "B2", "allowed_in": "Raman and infrared", "gruneisen_parameter": 1.1, "slope_cm-1_per_GPa": 1.9, "kinetic_energy_and_motion": "Hg 48%, Zn 38%"}, {"frequency_cm-1": 113, "symmetry": "B1", "allowed_in": "Raman and infrared", "gruneisen_parameter": 1.4, "slope_cm-1_per_GPa": 2.5, "kinetic_energy_and_motion": "Hg 42%, Zn 40%, S 18%"}, {"frequency_cm-1": 126, "symmetry": "A2", "allowed_in": "Raman", "gruneisen_parameter": 0.9, "slope_cm-1_per_GPa": 1.8, "kinetic_energy_and_motion": "Zn 61%, Hg 24%"}, {"frequency_cm-1": 134, "symmetry": "A1", "allowed_in": "Raman and infrared", "gruneisen_parameter": 1.2, "slope_cm-1_per_GPa": 2.5, "kinetic_energy_and_motion": "Zn 62%, Hg 23%"}, {"frequency_cm-1": 155, "symmetry": "B2", "allowed_in": "Raman and infrared", "gruneisen_parameter": 1.2, "slope_cm-1_per_GPa": 2.8, "kinetic_energy_and_motion": "Zn 77%"}, {"frequency_cm-1": 199, "symmetry": "A1", "allowed_in": "Raman and infrared", "gruneisen_parameter": 1.98, "slope_cm-1_per_GPa": 6.1, "kinetic_energy_and_motion": "S 78%, Zn 17%"}, {"frequency_cm-1": 211, "symmetry": "B1", "allowed_in": "Raman and infrared", "gruneisen_parameter": 1.73, "slope_cm-1_per_GPa": 5.7, "kinetic_energy_and_motion": "S 72%, Zn 23%"}, {"frequency_cm-1": 212, "symmetry": "B2", "allowed_in": "Raman and infrared", "gruneisen_parameter": 1.81, "slope_cm-1_per_GPa": 6.0, "kinetic_energy_and_motion": "S 74%, Zn 21%"}, {"frequency_cm-1": 219, "symmetry": "A2", "allowed_in": "Raman", "gruneisen_parameter": 1.71, "slope_cm-1_per_GPa": 5.8, "kinetic_energy_and_motion": "S 91%"}, {"frequency_cm-1": 230, "symmetry": "A1", "allowed_in": "Raman and infrared", "gruneisen_parameter": 1.91, "slope_cm-1_per_GPa": 6.8, "kinetic_energy_and_motion": "S 84%"}, {"frequency_cm-1": 250, "symmetry": "B1", "allowed_in": "Raman and infrared", "gruneisen_parameter": 1.54, "slope_cm-1_per_GPa": 6.0, "kinetic_energy_and_motion": "S 95%"}, {"frequency_cm-1": 253, "symmetry": "A2", "allowed_in": "Raman", "gruneisen_parameter": 1.61, "slope_cm-1_per_GPa": 6.3, "kinetic_energy_and_motion": "S 96%"}, {"frequency_cm-1": 258, "symmetry": "B1", "allowed_in": "Raman and infrared", "gruneisen_parameter": 1.48, "slope_cm-1_per_GPa": 5.9, "kinetic_energy_and_motion": "S 97%"}, {"frequency_cm-1": 258, "symmetry": "A2", "allowed_in": "Raman", "gruneisen_parameter": 1.44, "slope_cm-1_per_GPa": 5.8, "kinetic_energy_and_motion": "S 98%"}, {"frequency_cm-1": 265, "symmetry": "B2", "allowed_in": "Raman and infrared", "gruneisen_parameter": 1.63, "slope_cm-1_per_GPa": 6.7, "kinetic_energy_and_motion": "S 96%"}, {"frequency_cm-1": 277, "symmetry": "A1", "allowed_in": "Raman and infrared", "gruneisen_parameter": 1.61, "slope_cm-1_per_GPa": 6.9, "kinetic_energy_and_motion": "S 95%"}, {"frequency_cm-1": 282, "symmetry": "B2", "allowed_in": "Raman and infrared", "gruneisen_parameter": 1.71, "slope_cm-1_per_GPa": 7.5, "kinetic_energy_and_motion": "S 85%; stretches Zn–S"}, {"frequency_cm-1": 288, "symmetry": "A2", "allowed_in": "Raman", "gruneisen_parameter": 1.85, "slope_cm-1_per_GPa": 8.2, "kinetic_energy_and_motion": "S 83%, Zn 16%; stretches Zn–S"}, {"frequency_cm-1": 300, "symmetry": "B2", "allowed_in": "Raman and infrared", "gruneisen_parameter": 1.7, "slope_cm-1_per_GPa": 7.9, "kinetic_energy_and_motion": "S 91%; stretches Zn–S"}, {"frequency_cm-1": 305, "symmetry": "A1", "allowed_in": "Raman and infrared", "gruneisen_parameter": 1.67, "slope_cm-1_per_GPa": 7.9, "kinetic_energy_and_motion": "S 90%; stretches Zn–S"}, {"frequency_cm-1": 309, "symmetry": "B1", "allowed_in": "Raman and infrared", "gruneisen_parameter": 1.64, "slope_cm-1_per_GPa": 7.9, "kinetic_energy_and_motion": "S 90%; stretches Zn–S"}, {"frequency_cm-1": 310, "symmetry": "A1", "allowed_in": "Raman and infrared", "gruneisen_parameter": 1.77, "slope_cm-1_per_GPa": 8.5, "kinetic_energy_and_motion": "S 89%; stretches Zn–S"}, {"frequency_cm-1": 312, "symmetry": "B2", "allowed_in": "Raman and infrared", "gruneisen_parameter": 1.6, "slope_cm-1_per_GPa": 7.8, "kinetic_energy_and_motion": "S 97%; stretches Zn–S"}], "bulk_modulus_GPa": 64, "percent_change_of_axes_for_1_percent_of_volume": {"a": 0.35, "b": 0.32, "c": 0.33}}, "ground_state": {"method": "r²SCAN", "program": "dft", "energy_above_hull_meV_per_atom": 27, "magnetic_order": "none"}, "notes_on_the_results": {"notes": ["A separate calculation of its harmonic spectrum, by frozen waves, found no imaginary mode at its own wavevectors.", "The remaining notes are on the crystal's structure and ground state.", "Without spin–orbit coupling, a narrow gap in r²SCAN of a compound of Sb, Te, Hg or Tl can be too wide as well as too narrow."]}, "run_times": {"this_property": ["r²SCAN relaxation in a fixed cell, 6 runs (12 atoms, 126 k-points): from 11 s (1 step) to 30 s (4 steps) on 16 vCPUs (AMD EPYC), summing to 1.9 min.", "r²SCAN DFPT Γ-point phonons with their ground state, 4 runs (12 atoms): from 64 s (126 k-points) to 4.2 min (576 k-points) on 16 vCPUs, summing to 13 min.", "Together these used 3.9 vCPU-hours."]}}